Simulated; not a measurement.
{"formula": "Bi4FeAl7O18", "space_group": "P2", "property": "refractive index and optical absorption", "method": {"name": "r²SCAN+U by independent particles, moved to HSE06's gap, without excitons, local fields, phonons or spin–orbit coupling", "program": "dft", "known_error": "We have no test on magnets, and in our tests on 54 other crystals with direct gaps over 1.2 eV, it missed the refractive index measured below the gap by 3% on average."}, "notes": ["In a magnet one shift for all transitions is crude, and those within an ion's own shell, which colour many such crystals, are missing. If p, d or f levels of Bi form a band edge, spin–orbit coupling mixes them, which can brighten a weak or forbidden transition, though not one that parity forbids.", "Spin–orbit coupling, which is left out, narrows the band gap by an estimated 0.06 eV, and may move the onsets by as much.", "The onsets share the error of HSE06's gap. In our tests on 44 magnetic insulators of 3d metals, HSE06 missed the measured gap, mostly an edge of absorption, by 0.7 eV on average, and was usually too wide.", "The remaining notes are on the crystal's structure and ground state.", "In our tests on oxides, the gap in r²SCAN with a U missed measured ones by 0.5 eV on average, and was about as often too wide as too narrow.", "r²SCAN+U can choose the wrong magnetic order, or give one to a crystal that really has none."], "values": {"refractive_index_at_long_wavelengths": 1.97, "electronic_permittivity": 3.87, "refractive_index_at_589_nm": 2.01, "refractive_index_at_589_nm_by_polarisation": {"along b": 2.0, "at 22° from c": 2.02, "at 22° from a": 2.02}, "birefringence_at_long_wavelengths": 0.024, "birefringence_at_589_nm": 0.023, "abbe_number": 30, "onset_of_direct_absorption_at_1_per_μm_eV": 4.25, "onset_above_band_gap_eV": 0.25, "onset_of_direct_absorption_at_10_per_μm_eV": 5.27, "direct_absorption_at_589_nm_per_μm": 0, "efficiency_of_an_ideal_solar_cell_0.5_μm_thick_by_direct_absorption_percent": 0.0}, "structure": {"cell": {"a": 7.773, "b": 5.755, "c": 8.173, "beta": 90.15}, "sites": [["Bi", "2e", 0.1747, -0.0027, 0.3319], ["Bi", "2e", 0.3289, 0, 0.8295], ["Fe", "1a", 0, 0.2645, 0], ["Al", "1a", 0, 0.7424, 0], ["Al", "1d", 0.5, 0.2627, 0.5], ["Al", "1d", 0.5, 0.7397, 0.5], ["Al", "2e", 0.15, 0.5048, 0.6583], ["Al", "2e", 0.3552, 0.5027, 0.1626], ["O", "1b", 0, 0.5168, 0.5], ["O", "1c", 0.5, 0.4993, 0], ["O", "2e", 0.1283, 0.7484, 0.7934], ["O", "2e", 0.13, 0.2503, 0.7821], ["O", "2e", 0.1416, 0.5141, 0.0906], ["O", "2e", 0.148, 0.99, 0.0678], ["O", "2e", 0.3584, 0.0004, 0.5658], ["O", "2e", 0.3625, 0.5017, 0.584], ["O", "2e", 0.374, 0.2531, 0.2932], ["O", "2e", 0.3784, 0.7501, 0.2939]], "relaxed_in": "r²SCAN+U (U = 2.5 eV on Fe)", "starting_structure": "a guess, made by putting other elements into another crystal's structure, and relaxing or resizing it with learned potentials"}, "ground_state": {"method": "r²SCAN+U", "program": "dft", "energy_above_hull_meV_per_atom": 7, "magnetic_order": "antiferromagnetic"}, "notes_on_the_results": {"notes": ["Every transition is moved up by 1.06 eV, which makes the least direct gap 4.03 eV, as in HSE06. The band gap in HSE06 is 4.01 eV, and without phonons nothing is absorbed between the two.", "The transition across r²SCAN+U's least direct gap is forbidden or nearly so: its Kane energy 2|p|²/m is under 0.01 eV. The first transition at that point whose mean Kane energy is 1 eV or more lies 1.96 eV higher.", "The polarisations' onsets lie close together: their spread, from where one reaches 1 per μm to where all do, is 0.03 eV.", "Up to 11 eV, the mean ε₂, smoothed by 0.1 eV, has a peak of 5.2 at 7.2 eV."]}, "run_times": {"this_property": ["HSE06 single point with band energies (60 atoms, 12 k-points, bands at 5 k-points, spin-polarised): 2.3 min on 32 vCPUs (AMD EPYC).", "r²SCAN+U single point with independent-particle optics (60 atoms, 60 k-points, 379 bands, k·p interpolation between the k-points, spin-polarised): 4.9 min on 16 vCPUs (AMD EPYC).", "r²SCAN+U single point with independent-particle optics (60 atoms, 60 k-points, 1 k-point for the optics, 99 empty bands, spin-polarised): 5.2 min on 16 vCPUs (AMD EPYC).", "Together these used 3.9 vCPU-hours."]}}